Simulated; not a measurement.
{"material": "amorphous SiO₂/largely crystalline HfO₂ with an oxide layer of 75% Ga and 25% Ti", "family": "dipole layers between amorphous silica and largely crystalline hafnia", "design": {"dopant": "Ga", "codopant": "Ti", "share": 25}, "added_cations_1e14_per_cm2": {"Ga": 5.44, "Ti": 1.81}, "method": "Learned potentials made this structure. NEP89 quenched the two films, and PET-MAD relaxed them, and then, with every mass set to 25 u, melted the middle of the stack at 5000 K, held it at 3200 K for 4.5 ps, cooled it to 1400 K in 9 ps and then to 100 K, and relaxed it. r²SCAN at 500 eV (PAW, Γ point, dipole correction) then relaxed it for up to 12 steps, towards 0.12 eV/Å. Atoms tagged 0 stayed where the potentials put them, and those tagged 2 moved as one body. The undoped stacks' and crystalline oxides' values were calculated beforehand in the DFT code, with the same PAW files. A threshold shift is the vacuum step of a blank, which is the same stack with a layer of HfO₂, less this stack's.", "check_against_measurements": "This method missed its check: for six elements, differences between mean shifts were 0.32 V off, where 0.25 was allowed and predicting no change gives 0.44. That supports a large change's direction, and not its size. The other quantities are unchecked. No measured shift was compared for Ga. Measured with Ti alone, in other stacks: about +0.25 V for 1 nm of its oxide (Maeng et al., Applied Physics Letters 96, 082905, 2010).", "limits": "There is no silicon channel, gate metal or fixed charge, and the layer was put at the interface by hand. The potentials have no explicit long-range electrostatics. PET-MAD's energies favour large dipoles more than r²SCAN's do, so it probably exaggerates differences between layers. The slab's free faces can set its gap. The melt's height is fixed by an assumed volume for each oxide, which the added thickness mostly repeats.", "note": "This is one small glass. Its step scatters from glass to glass by 0.6 to 1.2 V, depending on the layer, so only the mean of many is a prediction. A state's shares are as the DFT code divides it among the atoms, and another division would give other shares.", "zero_of_the_shifts": "The blank only adds HfO₂ to HfO₂, which should shift nothing, yet its vacuum step lies 0.26 ± 0.05 V from that of the stack with no layer, for an unknown cause. So the zero of these shifts is unsure by about that much, and those from the blank were mostly more negative than the measured ones.", "threshold_shift_of_all_cells_V": {"mean": 0.077, "standard_error": 0.066, "cells": 128, "mean_from_the_stack_with_no_layer": 0.342}, "r2SCAN": {"vacuum_step_hafnia_less_silica_eV": -1.8, "slab_gap_eV": 3.075, "highest_filled_state_shares": {"Si": 0.0, "O": 0.95, "Hf": 0.03, "Ga": 0.01, "Ti": 0.0}, "lowest_empty_state_shares": {"Si": 0.0, "O": 0.21, "Hf": 0.03, "Ga": 0.0, "Ti": 0.76}, "threshold_shift_V": -0.222, "largest_force_left_eV_per_angstrom": 0.108, "dopants": {"Ga": {"effective_coordination_number": 4.03, "oxygen_bond_angstrom": 1.86, "share_of_its_oxygens_on_Si": 0.38, "share_of_its_oxygens_on_Hf": 0.62}, "Ti": {"effective_coordination_number": 4.27, "oxygen_bond_angstrom": 1.859, "share_of_its_oxygens_on_Si": 0.12, "share_of_its_oxygens_on_Hf": 0.75}}, "Si_O_Si_bridges": 42, "oxygens_on_one_Si": 12, "O_O_bonds": 0}, "structure_from_the_learned_potentials": {"cell_angstrom": [10.5, 10.5, 29.0], "elements": "Si O Si O Si O Si Si O O O Si O Si O O O Si O O O O Si O Si O O O O Si O O O O O O Si Si Si Si Si O O O O O Si O O O O O O O O O Si O O O Si Si O O O Si O Si O O Si Si O O Hf Hf O O Hf O Hf O O O O Hf Hf O Hf O Hf O O Hf O O O O O Hf O Hf O O O O Hf O O O O Hf O O Hf O O Hf Hf O O Hf O Hf Hf O Hf O O O Hf O O O Hf O O O O O O Hf Hf O O O O O O Ga O Ga Ga O O Ga Ti Ga O O O O Ti O Ga", "tags": "010100001111110111111101100110010010111010000111100000100001010011010010121221122121122112221112211121211111221211112211122212121221221222121222111111111111111111111", "positions_angstrom": [[3.743, 9.258, 7.449], [5.516, 3.26, 11.26], [0.996, 9.025, 6.608], [1.158, 2.38, 10.691], [5.669, 6.847, 7.615], [3.729, 0.395, 7.663], [1.188, 6.043, 6.288], [9.689, 3.949, 6.057], [7.722, 9.525, 12.761], [1.833, 4.445, 12.38], [7.419, 0.428, 15.087], [8.609, 0.285, 9.102], [1.286, 7.747, 10.615], [0.435, 1.052, 13.87], [6.398, 7.084, 9.04], [7.699, 7.721, 10.976], [5.089, 4.867, 13.278], [4.544, 9.295, 13.563], [0.415, 4.689, 10.067], [8.814, 0.387, 10.688], [6.248, 2.551, 13.816], [1.642, 1.054, 12.785], [3.985, 4.706, 6.41], [9.515, 0.943, 13.1], [2.039, 1.126, 11.213], [5.349, 4.508, 5.484], [6.988, 3.467, 7.318], [0.419, 2.367, 14.832], [1.733, 10.298, 10.352], [10.188, 5.199, 8.723], [9.614, 4.097, 7.684], [9.498, 5.857, 14.667], [8.946, 6.193, 9.007], [3.477, 3.138, 6.648], [0.618, 10.305, 14.884], [4.702, 2.614, 8.73], [6.172, 3.719, 12.696], [6.925, 8.182, 12.308], [4.279, 2.858, 10.284], [4.295, 1.884, 7.345], [6.018, 1.214, 14.714], [2.595, 9.152, 6.3], [4.532, 5.652, 7.66], [8.241, 4.316, 5.352], [0.747, 9.041, 8.218], [3.13, 4.026, 10.206], [1.619, 3.936, 10.844], [8.381, 9.088, 8.84], [6.977, 7.607, 15.95], [8.18, 1.117, 6.313], [0.695, 7.567, 5.941], [9.844, 1.242, 8.323], [0.072, 10.287, 6.12], [0.232, 5.026, 5.471], [10.196, 9.118, 12.083], [2.716, 5.594, 5.885], [6.854, 4.629, 6.166], [5.634, 1.477, 6.533], [7.288, 1.22, 8.724], [3.601, 1.534, 10.976], [9.772, 1.103, 6.671], [9.042, 10.24, 12.144], [5.046, 8.304, 7.113], [3.22, 8.6, 8.842], [7.626, 4.349, 12.505], [7.951, 7.522, 9.385], [6.85, 6.189, 6.676], [1.747, 8.898, 9.534], [0.929, 5.877, 7.899], [10.278, 2.436, 5.873], [0.344, 7.631, 11.968], [7.044, 1.832, 7.228], [4.778, 8.39, 14.89], [3.04, 3.045, 21.636], [5.426, 1.323, 18.11], [1.792, 6.537, 23.222], [5.895, 4.791, 23.646], [9.408, 8.173, 16.298], [2.795, 10.074, 19.489], [0.645, 4.788, 23.648], [1.792, 3.039, 23.222], [4.126, 1.338, 19.884], [8.29, 3.038, 21.636], [7.018, 8.028, 19.228], [1.003, 4.895, 16.193], [9.703, 8.287, 22.118], [7.042, 3.039, 23.222], [4.523, 6.706, 18.169], [2.84, 3.089, 19.48], [0.647, 8.288, 23.642], [4.454, 8.291, 22.118], [5.569, 10.041, 21.832], [4.19, 4.76, 19.974], [5.502, 4.707, 18.114], [6.672, 10.002, 17.811], [0.647, 1.29, 23.645], [8.289, 6.542, 21.635], [6.933, 1.231, 19.66], [6.661, 3.014, 17.959], [5.363, 6.497, 14.778], [3.088, 4.793, 23.594], [8.444, 6.529, 19.451], [0.318, 6.536, 21.832], [8.518, 5.458, 17.539], [4.21, 8.355, 20.086], [9.293, 10.171, 17.844], [8.064, 9.99, 19.508], [9.415, 8.404, 19.98], [0.32, 3.04, 21.832], [3.038, 10.038, 21.634], [9.471, 1.152, 19.989], [9.704, 4.787, 22.119], [10.378, 6.694, 18.395], [3.063, 3.262, 14.857], [7.834, 9.468, 16.287], [1.567, 1.421, 19.854], [8.339, 1.293, 23.594], [1.79, 10.038, 23.219], [0.357, 8.534, 17.692], [1.774, 4.92, 19.195], [1.885, 8.193, 19.146], [9.704, 1.29, 22.118], [5.896, 1.289, 23.647], [7.04, 6.54, 23.221], [7.987, 3.06, 19.477], [3.089, 8.289, 23.593], [3.039, 6.571, 19.55], [3.088, 1.291, 23.587], [6.96, 4.971, 19.559], [8.336, 4.79, 23.591], [4.454, 4.791, 22.119], [9.506, 4.717, 19.972], [8.339, 8.29, 23.594], [8.288, 10.041, 21.637], [0.04, 4.679, 18.101], [5.568, 3.04, 21.834], [3.039, 6.54, 21.635], [5.897, 8.292, 23.645], [5.702, 5.257, 16.217], [0.316, 10.038, 21.832], [9.523, 2.843, 18.131], [4.456, 1.289, 22.116], [7.042, 10.04, 23.223], [5.568, 6.542, 21.831], [5.134, 0.273, 13.734], [7.06, 6.931, 13.374], [1.319, 10.36, 17.987], [1.062, 7.455, 13.457], [5.282, 1.416, 16.127], [5.321, 8.422, 18.514], [4.223, 9.949, 18.106], [1.264, 6.334, 15.0], [3.244, 4.551, 13.531], [2.982, 9.325, 13.267], [1.522, 7.901, 16.055], [1.717, 8.947, 14.476], [1.654, 3.164, 15.857], [8.51, 6.519, 16.052], [1.454, 2.741, 17.725], [4.148, 3.128, 17.983], [3.148, 6.066, 14.582], [9.805, 6.433, 11.869], [0.224, 1.306, 18.577], [5.346, 8.542, 12.313], [8.616, 5.747, 13.047]]}, "structure_after_r2SCAN": {"cell_angstrom": [10.5, 10.5, 29.0], "elements": "Si O Si O Si O Si Si O O O Si O Si O O O Si O O O O Si O Si O O O O Si O O O O O O Si Si Si Si Si O O O O O Si O O O O O O O O O Si O O O Si Si O O O Si O Si O O Si Si O O Hf Hf O O Hf O Hf O O O O Hf Hf O Hf O Hf O O Hf O O O O O Hf O Hf O O O O Hf O O O O Hf O O Hf O O Hf Hf O O Hf O Hf Hf O Hf O O O Hf O O O Hf O O O O O O Hf Hf O O O O O O Ga O Ga Ga O O Ga Ti Ga O O O O Ti O Ga", "tags": "010100001111110111111101100110010010111010000111100000100001010011010010121221122121122112221112211121211111221211112211122212121221221222121222111111111111111111111", "positions_angstrom": [[3.743, 9.258, 7.449], [5.544, 3.261, 11.144], [0.996, 9.025, 6.608], [1.176, 2.426, 10.688], [5.669, 6.847, 7.615], [3.729, 0.395, 7.663], [1.188, 6.043, 6.288], [9.689, 3.949, 6.057], [7.884, 9.487, 12.818], [1.918, 4.536, 12.338], [7.594, 0.592, 14.906], [8.604, 0.261, 9.048], [1.367, 7.777, 10.603], [0.462, 1.142, 13.782], [6.398, 7.084, 9.04], [7.831, 7.866, 10.865], [5.263, 4.943, 13.083], [4.686, 9.427, 13.365], [0.415, 4.712, 10.07], [8.81, 0.279, 10.632], [6.478, 2.669, 13.618], [1.702, 1.093, 12.749], [3.985, 4.706, 6.41], [9.574, 1.036, 12.966], [2.058, 1.158, 11.169], [5.349, 4.508, 5.484], [6.988, 3.467, 7.318], [0.486, 2.46, 14.723], [1.726, 10.348, 10.297], [10.188, 5.199, 8.723], [9.614, 4.097, 7.684], [9.305, 5.628, 14.524], [8.946, 6.193, 9.007], [3.477, 3.138, 6.648], [0.629, 10.377, 14.784], [4.702, 2.614, 8.73], [6.31, 3.79, 12.472], [7.028, 8.252, 12.188], [4.273, 2.873, 10.248], [4.295, 1.884, 7.345], [6.195, 1.34, 14.498], [2.595, 9.152, 6.3], [4.532, 5.652, 7.66], [8.241, 4.316, 5.352], [0.747, 9.041, 8.218], [3.139, 4.048, 10.164], [1.639, 3.981, 10.826], [8.375, 9.092, 8.677], [7.128, 7.776, 15.78], [8.18, 1.117, 6.313], [0.695, 7.567, 5.941], [9.844, 1.242, 8.323], [0.072, 10.287, 6.12], [0.232, 5.026, 5.471], [10.348, 9.186, 12.107], [2.716, 5.594, 5.885], [6.854, 4.629, 6.166], [5.634, 1.477, 6.533], [7.288, 1.22, 8.724], [3.615, 1.552, 10.944], [9.772, 1.103, 6.671], [9.134, 10.247, 12.107], [5.046, 8.304, 7.113], [3.22, 8.6, 8.842], [7.719, 4.417, 12.074], [7.973, 7.546, 9.293], [6.85, 6.189, 6.676], [1.763, 8.927, 9.518], [0.929, 5.877, 7.899], [10.278, 2.436, 5.873], [0.445, 7.677, 11.956], [7.044, 1.832, 7.228], [4.944, 8.512, 14.672], [3.316, 3.221, 21.332], [5.676, 1.482, 17.843], [2.067, 6.713, 22.918], [6.17, 4.968, 23.342], [9.632, 8.199, 16.025], [3.048, 10.225, 19.192], [0.92, 4.964, 23.345], [2.068, 3.215, 22.918], [4.389, 1.506, 19.584], [8.565, 3.215, 21.332], [7.271, 8.176, 18.95], [1.205, 5.081, 15.914], [9.979, 8.463, 21.814], [7.317, 3.216, 22.919], [4.785, 6.873, 17.834], [3.125, 3.29, 19.185], [0.923, 8.464, 23.338], [4.73, 8.467, 21.814], [5.844, 10.217, 21.529], [4.458, 4.952, 19.68], [5.812, 4.85, 17.863], [6.881, 10.125, 17.528], [0.922, 1.466, 23.341], [8.564, 6.719, 21.332], [7.202, 1.377, 19.368], [6.942, 3.155, 17.682], [5.564, 6.617, 14.6], [3.363, 4.969, 23.29], [8.682, 6.687, 19.187], [0.593, 6.712, 21.529], [8.711, 5.601, 17.368], [4.492, 8.526, 19.769], [9.473, 10.267, 17.522], [8.296, 10.132, 19.21], [9.7, 8.588, 19.659], [0.595, 3.216, 21.528], [3.314, 10.215, 21.33], [9.735, 1.308, 19.685], [9.98, 4.964, 21.815], [10.619, 6.841, 18.141], [3.221, 3.31, 14.62], [8.087, 9.584, 16.005], [1.842, 1.629, 19.59], [8.614, 1.469, 23.29], [2.066, 10.214, 22.915], [0.519, 8.69, 17.475], [2.055, 5.108, 18.875], [2.125, 8.356, 18.882], [9.98, 1.466, 21.814], [6.172, 1.466, 23.344], [7.316, 6.716, 22.917], [8.263, 3.215, 19.188], [3.364, 8.466, 23.289], [3.315, 6.758, 19.24], [3.364, 1.468, 23.283], [7.218, 5.094, 19.353], [8.611, 4.967, 23.287], [4.73, 4.967, 21.815], [9.783, 4.874, 19.698], [8.615, 8.466, 23.29], [8.564, 10.217, 21.333], [0.283, 4.861, 17.842], [5.844, 3.216, 21.53], [3.315, 6.716, 21.332], [6.173, 8.469, 23.341], [6.063, 5.355, 15.968], [0.591, 10.215, 21.528], [9.8, 3.017, 17.852], [4.732, 1.466, 21.813], [7.318, 10.216, 22.919], [5.843, 6.718, 21.527], [5.303, 0.398, 13.524], [7.108, 6.952, 13.177], [1.518, 10.518, 17.759], [1.223, 7.52, 13.418], [5.432, 1.573, 15.886], [5.589, 8.593, 18.147], [4.436, 10.112, 17.798], [1.767, 6.545, 14.941], [3.449, 4.62, 13.329], [3.113, 9.452, 13.089], [1.848, 8.124, 15.92], [1.838, 9.136, 14.3], [1.798, 3.315, 15.595], [8.597, 6.592, 15.834], [1.738, 2.926, 17.448], [4.438, 3.31, 17.714], [3.477, 6.133, 14.426], [9.892, 6.513, 11.826], [0.523, 1.506, 18.326], [5.476, 8.691, 12.1], [8.659, 5.717, 12.867]]}, "run_times": ["melt and quench of 2 cells with the learned potential PET-MAD, 64 runs (165 atoms): 2,139 to 5,651 s each on 4 vCPUs (AMD EPYC, Intel Xeon).", "r²SCAN relaxation, 128 runs (165 atoms): 107 to 778 s each on 16 vCPUs (AMD EPYC, Intel Xeon).", "HSE06 single point, 4 runs (165 atoms): 545 to 797 s each on 16 vCPUs (AMD EPYC)."]}